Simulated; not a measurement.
{"formula": "SrLaAgSe2S", "space_group": "Cmcm", "property": "band gap", "method": {"name": "HSE06, without phonons or spin–orbit coupling, but for the values that name the coupling", "program": "dft", "known_error": "In our tests on 80 compounds of Cu or Ag, HSE06 missed the measured gap by 0.35 eV on average, and was usually too narrow."}, "notes": ["HSE06's band edges were sought on its k-mesh, at points where the ground state's bands lie at or near their edges, and where its own levels pointed to a narrower gap. So a place that symmetry doesn't fix is usually taken from those bands, and is only rough.", "Coordinates of k are in the reciprocal axes of the conventional cell."], "structure": {"cell": {"a": 4.251, "b": 13.63, "c": 10.77}, "sites": [["Ag", "4c", 0, 0.4772, 0.25], ["Sr", "4c", 0, 0.7426, 0.25], ["La", "4a", 0, 0, 0], ["Se", "8f", 0, 0.352, 0.065], ["S", "4c", 0, 0.0852, 0.25]], "relaxed_in": "r²SCAN+rVV10", "starting_structure": "a calculated one from the Open Quantum Materials Database"}, "values": {"band_gap_eV": 2.31, "gap_type": "indirect", "valence_top_at": "Γ", "conduction_bottom_at": "zone-boundary point k = (0, 1, 0)", "least_direct_gap_eV": 2.71, "least_direct_gap_at": "near k = (0, 0.57, 0)", "band_gap_with_spin_orbit_eV": 2.28}, "ground_state": {"method": "r²SCAN+rVV10", "program": "dft", "energy_above_hull_meV_per_atom": 26, "band_gap_eV": 1.92, "magnetic_order": "none"}, "notes_on_the_results": {"notes": ["The gap with spin–orbit coupling is HSE06's, less the 0.03 eV that the coupling takes from the gap in r²SCAN on this structure."]}, "run_times": {"this_property": ["HSE06 single point with band energies (12 atoms, 48 k-points, bands at 2 k-points): 29 s on 16 vCPUs (AMD EPYC).", "r²SCAN single point, 2 runs (12 atoms): 12 s (48 k-points) and 20 s (144 k-points) on 4 vCPUs (AMD EPYC).", "r²SCAN single point with band energies, 2 runs (12 atoms, 48 k-points): 16 s (bands at 16 k-points) and 19 s (bands at 52 k-points) on 4 vCPUs (AMD EPYC).", "r²SCAN+SOC single point with band energies (12 atoms, 48 k-points, with a search for the band edges over many further k-points): 26 s on 16 vCPUs (AMD EPYC).", "Together these used 19 vCPU-minutes.", "Of these, the runs added for a study of the band edges with spin–orbit coupling (methods run: r²SCAN, r²SCAN+SOC) used 11 vCPU-minutes.", "A calculation may also rest on runs that weren't added for it."]}}